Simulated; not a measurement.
{"formula": "Ba3DyRu2O9", "space_group": "P6_3/mmc", "property": "band gap", "method": {"name": "HSE06, without phonons or spin–orbit coupling", "program": "our DFT code", "known_error": "In our one test on a magnet of a 4d or 5d metal HSE06's gap was about 2 eV wider than the measured one, and in 44 magnetic insulators of 3d metals it missed by 0.7 eV on average."}, "notes": ["Real 4f levels can lie within the gap, and absorb light below it.", "The remaining notes are on the crystal's structure and ground state.", "Dy is calculated as trivalent, with its 4f electrons held in the core, so their moment and levels are left out. Its PAW file is pslibrary's, regenerated with an added f projector that was set by agreement with VASP.", "r²SCAN can choose the wrong magnetic order, or give one to a crystal that really has none."], "caution": "The crystal's structure or ground state is in some doubt; see the notes after the results.", "structure": {"cell": {"a": 5.911, "c": 14.463}, "sites": [["Ba", "2b", 0, 0, 0.25], ["Ba", "4f", "1/3", "2/3", 0.0982], ["Dy", "2a", 0, 0, 0], ["Ru", "4f", "1/3", "2/3", 0.6617], ["O", "6h", 0.5111, 0.0222, 0.25], ["O", "12k", 0.1758, 0.3516, 0.5886]], "relaxed_in": "r²SCAN", "starting_structure": "a measured one from the Crystallography Open Database"}, "values": {"band_gap_eV": 1.61, "gap_type": "indirect", "valence_top_at": "H", "conduction_bottom_at": "A", "least_direct_gap_eV": 1.72, "least_direct_gap_at": "M"}, "ground_state": {"method": "r²SCAN", "program": "our DFT code", "energy_above_hull_meV_per_atom": 0, "band_gap_eV": 0.7, "magnetic_order_without_4f_moments": "antiferromagnetic"}, "notes_on_the_results": {"notes": ["The remaining notes are on the crystal's structure and ground state.", "The ground state leaves out spin–orbit coupling, which is strong on Ru, and can change or remove the moments, and with them the order and any gap."]}, "run_times": {"this_property": ["Our DFT code, HSE06 single point with band energies (30 atoms, 32 k-points, bands at 3 k-points, spin-polarised): 10 min on 16 vCPUs (AMD EPYC)."]}}